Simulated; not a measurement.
{"formula": "SrTiIr", "space_group": "P4/nmm", "property": "optical response and colour of a metal", "method": {"name": "r²SCAN", "program": "dft", "known_error": "In our tests on 21 metals, its reflectance near 633 nm missed the measured one by 4 percentage points in the median, but by 19 to 28 in copper, TiN and AuAl₂, and in an earlier test by 38 in VN."}, "notes": ["The spectrum is that of independent particles, without local fields or spin–orbit coupling. The free electrons' damping isn't calculated, but taken as 0.1 eV. The transitions between bands are smeared by 0.1 eV, and their lifetimes, which would smooth peaks and dips, are left out.", "A reflectance is a flat surface's at normal incidence, and the colour is that of its mirror reflection in daylight. They and ε are means over polarisations. The film is free-standing and has that mean ε, and the sunlight is AM1.5G. The sphere is far smaller than the wavelength, and a value for a range is a mean over photon energy. The dip is the lowest clear local minimum from 390 to 750 nm, and its place is only rough.", "The lowest plasmon is taken as the first energy at which ε₁ rises through zero with an ε₂ under 2, or under 5 if that zero is sharp. The strongest peak of energy loss can lie far higher. Over 8 eV ε₁ often grazes zero, so the plasmon can be many eV wide, and another zero could have counted. Its energy hasn't been tested against measurement."], "values": {"unscreened_plasma_energy_of_free_electrons_eV": 2.68, "least_unscreened_plasma_energy_over_polarisations_eV": 1.3, "polarisation_of_plasmon_and_onset": "across c", "lowest_plasmon_eV": 11.74, "interband_onset_eV": null, "reflectance_percent": {"450 nm": 42, "550 nm": 38, "633 nm": 49, "650 nm": 49}, "permittivity_at_633_nm": {"ε1": 2.0, "ε2": 17}, "dip_in_reflectance": {"wavelength_nm": 540, "reflectance_percent": 37}, "interband_ε2": {"0.5 eV": 22, "0.75 eV": 16, "1 eV": 15, "1.25 eV": 21, "1.5 eV": 20, "2 eV": 16, "3 eV": 8.7, "5 eV": 9.0}, "colour_CIELAB": {"L*": 71, "a*": 7, "b*": 0, "C*": 7}, "sunlight_absorbed_by_an_opaque_piece_percent": 53, "daylight_through_a_10_nm_film_percent": 36, "width_of_hyperbolic_range_eV": 0.0, "absorption_of_a_small_sphere_in_water_um2_per_um3": {"400 to 700 nm": 18, "700 to 1350 nm": 5.8}, "mean_interband_ε2_from_800_to_2500_nm": 18}, "structure": {"origin_choice": 2, "cell": {"a": 4.267, "c": 8.517}, "sites": [["Sr", "2c", 0.25, 0.25, 0.3287], ["Ti", "2a", 0.75, 0.25, 0], ["Ir", "2c", 0.25, 0.25, 0.8419]], "relaxed_in": "r²SCAN", "starting_structure": "a calculated one from the Alexandria database"}, "ground_state": {"method": "r²SCAN", "program": "dft", "energy_above_hull_meV_per_atom": 61, "magnetic_order": "none"}, "notes_on_the_results": {"notes": ["The free electrons' plasma energy is 2.68 eV (3.1 across c and 1.3 along c). The plasmon is given for light polarised across c, where the crystal conducts best. That polarisation's ε₁ first rises through zero at 0.80 eV, but with an ε₂ of 18 that is too damped to count as a plasmon. The lowest zero that is sharp, or has little loss, is the plasmon at 11.74 eV.", "Up to 8 eV, the mean ε₂ of the transitions between bands has local peaks of 22 at 1.4 eV and 14 at 4.2 eV. For light polarised across c, the ε₂ of the transitions between bands is already over 1 at 0.3 eV, the lowest energy that is looked at, so no onset is given. A clear window, in which it stays under 1 just above the plasmon, is looked for only where the plasmon lies under 5 eV.", "At 633 nm, by axis, ε is −0.66 + 12i across c and 7.2 + 27i along c. Depending on the polarisation, it reflects 46% across c and 55% along c, a contrast of 10 points by the unrounded values.", "Between 0.5 and 5 eV, a small sphere of it in water absorbs with its most prominent peak at 2.92 eV, where its cross-section for each volume is 27 μm² per μm³ and ε is −1.3 + 6.9i for the polarisation that absorbs most. By 5 eV that cross-section has risen further, to 58. The sphere's plasmon needs ε₁ near −3.5 and a small ε₂.", "From 2.08 eV to 3.01 eV, ε₁ is negative for one polarisation and positive for another, and that is the widest of several such stretches. But to count as hyperbolic it has to be larger in size than ε₂ in both, and no such range is 0.05 eV wide. Within that stretch it comes nearest at 2.61 eV, where ε is 4.1 + 12i across c and −3.8 + 11i along c."]}, "run_times": {"this_property": ["r²SCAN single point with independent-particle optics (6 atoms, 384 k-points, 192-point k-mesh for the optics, 114 bands, k·p interpolation between the k-points): 56 s on 4 vCPUs (AMD EPYC)."]}}